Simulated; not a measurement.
{"series": "C adatoms on faces of Ta", "what_changes": "the face", "about": "These values are gathered from the members' own records, and the series may have further members that aren't given here. A pair of members is compared in the methods that have both. The methods disagree on it if two put it in opposite orders, each by more than any stated margin, and it's otherwise too close to tell if one is within that margin. Signs are counted likewise. A percentage is null where the mean size is within the margin. Agreement between methods doesn't show that they're right.", "quantities": [{"quantity": "barrier for hopping, in the easiest direction, in eV", "methods_and_checks": ["Plane-wave PAW in the DFT code. Sites and paths were searched on a learned potential that was corrected to each member's first method, and were converged in every semilocal one, while any hybrid's values are single points. A barrier for hopping is the highest saddle on the lowest route that was found from the adatom's lowest site to a copy of it, less that site's energy. On flat faces, mostly of metals, r²SCAN+rVV10's barriers have a median error of 26% against 87 measurements, which misses our mark of 20%."], "members": [{"member": "Ta(100)", "r²SCAN+rVV10": 1.981, "PBEsol": 2.007, "RPBE": 1.81}, {"member": "Ta(110)", "note": "Its own record lists a doubt.", "r²SCAN+rVV10": 1.695, "PBEsol": 1.663, "RPBE": 1.718}], "agreement": {"margin": 0.02, "all methods": {"on_each_member's_sign": {"agree": 2, "disagree": 0}, "on_each_pair's_order": {"agree": 1, "disagree": 0}}, "PBEsol against r²SCAN+rVV10": {"on_each_member's_sign": {"agree": 2, "disagree": 0}, "on_each_pair's_order": {"agree": 1, "disagree": 0}, "mean_difference": -0.003, "mean_absolute_difference_as_percent_of_the_mean_size": 1.6, "mean_absolute_difference_in_changes_between_members_as_percent_of_their_mean_size": 20.3}, "RPBE against r²SCAN+rVV10": {"on_each_member's_sign": {"agree": 2, "disagree": 0}, "on_each_pair's_order": {"agree": 1, "disagree": 0}, "mean_difference": -0.074, "mean_absolute_difference_as_percent_of_the_mean_size": 5.3, "mean_absolute_difference_in_changes_between_members_as_percent_of_their_mean_size": 67.8}}}, {"quantity": "adsorption energy, in eV", "methods_and_checks": ["Plane-wave PAW in the DFT code. Sites and paths were searched on a learned potential that was corrected to each member's first method, and were converged in every semilocal one, while any hybrid's values are single points. An adsorption energy is from the clean slab and the free atom, and is negative where the atom binds. Against 26 measured adsorption energies of metal atoms, nearly all on metals, r²SCAN+rVV10's median error is 26% (0.53 eV; always guessing the measured median gives 15%), and it binds too strongly in 21. That misses our mark of 10%."], "members": [{"member": "Ta(100)", "r²SCAN+rVV10": -9.578, "PBEsol": -10.042, "RPBE": -8.983}, {"member": "Ta(110)", "note": "Its own record lists a doubt.", "r²SCAN+rVV10": -9.145, "PBEsol": -9.506, "RPBE": -8.607}], "agreement": {"margin": 0.02, "all methods": {"on_each_member's_sign": {"agree": 2, "disagree": 0}, "on_each_pair's_order": {"agree": 1, "disagree": 0}}, "PBEsol against r²SCAN+rVV10": {"on_each_member's_sign": {"agree": 2, "disagree": 0}, "on_each_pair's_order": {"agree": 1, "disagree": 0}, "mean_difference": -0.413, "mean_absolute_difference_as_percent_of_the_mean_size": 4.4, "mean_absolute_difference_in_changes_between_members_as_percent_of_their_mean_size": 23.8}, "RPBE against r²SCAN+rVV10": {"on_each_member's_sign": {"agree": 2, "disagree": 0}, "on_each_pair's_order": {"agree": 1, "disagree": 0}, "mean_difference": 0.566, "mean_absolute_difference_as_percent_of_the_mean_size": 6.1, "mean_absolute_difference_in_changes_between_members_as_percent_of_their_mean_size": 13.2}}}]}